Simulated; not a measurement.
{"formula": "Gd3Co", "space_group": "Pnma", "property": "orbital make-up of the electronic states", "method": {"name": "r²SCAN, with Löwdin's projections of the states", "program": "our DFT code", "known_error": "In our tests on 61 crystals, our DFT code and VASP agreed within 0.05 eV on a centre and 1 point on a share nine times in ten, but another choice of orbitals often changes a share by 10 to 60% of itself, and typically moves a centre by 0.1 eV, or by 0.3 for an early metal's d and 0.7 for a metal's p."}, "notes": ["Our DFT code projects the states on free atoms' orbitals, made orthogonal by Löwdin's method, and our own script averages over energy, so counts and shares are approximate.", "A shell's centre is the mean energy of the middle 80% of its filled states, over all its element's atoms, and its marks are the means around their 10% and 90% points. Its count includes its share of the bonds, so a formally empty shell has one too.", "r²SCAN puts Gd's filled 4f states about 3 eV too high, and its empty ones too low.", "Energies are from the Fermi level, and states are counted down to −12 eV, or −17 for Gd 5d. A shell may have gaps between its marks, so its centre is a mean and needn't be a level. Weight in a distant band can pull a mark far out, and the centre too.", "Densities of states are of both spins, and are converged to about 5%, except beside narrow peaks and in dips. Those at the Fermi level are averaged over about 0.1 eV, so beside a steep edge they take in its tail.", "The rest of the states lies in shells that aren't named, such as most elements' outer s, or in no orbital, as between the atoms. Most metals' empty p shells aren't projected on, so their neighbours' counts and shares take in part of that weight.", "The d shell of Gd is wide enough to take in part of the neighbours' states, so its weight in the filled states and at the Fermi level can be too high.", "These states are calculated without spin–orbit coupling, which would split Gd 4f.", "The remaining notes are on the crystal's structure and ground state.", "r²SCAN puts the magnetic metals Cr, Fe and Co too low in energy beside many of their compounds, so one that has been made can seem unstable, most of all where that element is among its competing phases.", "r²SCAN can give a metal moments that are too large, or that the real one lacks, and can choose the wrong order."], "caution": "The crystal's structure or ground state is in some doubt; see the notes after the results.", "structure": {"cell": {"a": 6.927, "b": 9.771, "c": 6.319}, "sites": [["Gd", "4c", 0.0367, 0.25, 0.1377], ["Gd", "8d", 0.1735, 0.0687, 0.6789], ["Co", "4c", 0.3858, 0.25, 0.9491]], "relaxed_in": "r²SCAN", "starting_structure": "a measured one from the Crystallography Open Database"}, "values": {"filled_shells": {"Gd 5d": {"electrons_per_atom": 2.2, "centre_eV": -1.41, "lower_mark_eV": -2.8, "upper_mark_eV": -0.3}, "Gd 4f": {"electrons_per_atom": 7.0, "centre_eV": -5.3, "lower_mark_eV": -5.4, "upper_mark_eV": -5.2}, "Co 3d": {"electrons_per_atom": 7.9, "centre_eV": -1.84, "lower_mark_eV": -2.6, "upper_mark_eV": -0.8}}, "states_at_the_fermi_level_per_eV_per_atom": 0.72, "mean_states_per_eV_per_atom_in_ranges_from_the_fermi_level": {"−1.5 to 0 eV": 1.18, "−0.3 to 0 eV": 0.95, "0 to 0.3 eV": 0.72, "0 to 1.5 eV": 1.24}, "shares_at_the_fermi_level_percent": {"Gd 5d": 65, "Co 3d": 16, "Gd 4f": 2, "the rest": 16}, "states_at_the_fermi_level_per_eV_per_atom_of_its_element": {"Gd 5d": 0.63, "Gd 4f": 0.022, "Co 3d": 0.46}}, "ground_state": {"method": "r²SCAN", "program": "our DFT code", "energy_above_hull_meV_per_atom": 26, "magnetic_order": "antiferromagnetic", "kind_of_order_is_decided_in_this_method": false}, "notes_on_the_results": {"notes": ["Within 1.5 eV of the Fermi level the density of states, per eV and atom and averaged over about 0.1 eV, is highest (2.07) at the upper end of that range. Within 1.5 eV of the Fermi level it is lowest (0.62) at +0.10 eV.", "The remaining notes are on the crystal's structure and ground state.", "The magnetic order is undecided, since the lowest states are too close to rank with confidence."]}, "run_times": {"this_property": ["Our DFT code, r²SCAN single point with density of states (16 atoms, 120 k-points, 770-point k-mesh for the density of states, spin-polarised): 7.5 min on 16 vCPUs (AMD EPYC)."]}}